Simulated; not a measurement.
{"formula": "TiV4W2", "space_group": "P1", "property": "relaxed structure and formation energy", "method": {"name": "r²SCAN", "program": "dft", "known_error": "On magnetic metals in our tests, it missed measured formation enthalpies by 0.08 eV per atom and volumes by 2% on average. Its competing phases and elements may have used any of our builds. Put on one zero, their energies agreed within 0.13 meV per atom in nine of ten, but about one magnetic run in fifty ended in another state."}, "notes": ["A learned potential took the relaxation's first steps, and DFT finished it. No distortion of lower symmetry was looked for, except any that an order of spins or orbitals brings, so the crystal may be unstable against one.", "The values with spin–orbit coupling rest on a further run, with no atom moved and the spins started along c. All the others leave it out.", "The hull is built from a list of measured and predicted phases of these elements, in the same method. Most of those were relaxed by a learned potential and then loosely by DFT, which in a few left the potential's cell as it was.", "In our tests the cohesive energies of 22 transition metals missed by 0.4 eV per atom on average, and a compound carries its elements' errors in proportion.", "The states at the Fermi level are averaged over about 0.1 eV.", "A label such as Ti1 counts that element's sites, in the structure's order.", "The formation energy is relative to ω-Ti (lower in r²SCAN than its usual form), bcc V and bcc W.", "Our list of phases has no other structure of this formula, so none was compared.", "r²SCAN can give a metal moments that are too large, or that the real one lacks, and can choose the wrong order."], "structure": {"cell": {"a": 5.29, "b": 6.878, "c": 6.891, "alpha": 113.51, "beta": 104.92, "gamma": 104.92}, "sites": [["Ti", "1a", 0, 0, 0], ["Ti", "1a", 0.1445, 0.5816, 0.8616], ["V", "1a", 0.0725, 0.2926, 0.4322], ["V", "1a", 0.2195, 0.8642, 0.3006], ["V", "1a", 0.3651, 0.4368, 0.1521], ["V", "1a", 0.4334, 0.7235, 0.5831], ["V", "1a", 0.5065, 0.0113, 0.0066], ["V", "1a", 0.638, 0.5732, 0.8585], ["V", "1a", 0.7799, 0.1461, 0.7146], ["V", "1a", 0.9253, 0.7183, 0.5664], ["W", "1a", 0.2813, 0.1485, 0.7204], ["W", "1a", 0.5714, 0.2947, 0.4337], ["W", "1a", 0.7109, 0.8614, 0.2871], ["W", "1a", 0.8664, 0.4342, 0.147]], "relaxed_in": "r²SCAN", "before_relaxation": {"source": "a calculated one from the Alexandria database", "space_group": "P1", "cell": {"a": 5.328, "b": 6.898, "c": 6.899, "alpha": 113.59, "beta": 104.95, "gamma": 104.82}, "sites": [["Ti", "1a", 0, 0, 0], ["Ti", "1a", 0.1465, 0.5865, 0.8635], ["V", "1a", 0.0754, 0.2952, 0.4347], ["V", "1a", 0.2218, 0.867, 0.3018], ["V", "1a", 0.3663, 0.4398, 0.1545], ["V", "1a", 0.4357, 0.7249, 0.587], ["V", "1a", 0.509, 0.0123, 0.0074], ["V", "1a", 0.6387, 0.5749, 0.8592], ["V", "1a", 0.7813, 0.1474, 0.7156], ["V", "1a", 0.9276, 0.7203, 0.5689], ["W", "1a", 0.2856, 0.152, 0.7232], ["W", "1a", 0.5737, 0.2957, 0.4349], ["W", "1a", 0.714, 0.8633, 0.2877], ["W", "1a", 0.8662, 0.4357, 0.1477]]}}, "values": {"formation_energy_eV_per_atom": -0.02, "energy_above_hull_meV_per_atom": 35, "cohesive_energy_eV_per_atom": 5.63, "band_gap_eV": 0.0, "states_at_fermi_level_per_eV_per_atom": 1.04, "unenhanced_sommerfeld_coefficient_mJ_per_K2_per_mol_of_atoms": 2.46, "density_g_per_cm3": 10.13, "volume_Å3_per_atom": 14.5, "magnetic_order": "antiferromagnetic", "kind_of_order_is_decided_in_this_method": true, "net_moment_μB_per_formula_unit": 0.0, "formation_energy_with_spin_orbit_eV_per_atom": -0.013, "band_gap_with_spin_orbit_eV": 0.0, "states_at_fermi_level_with_spin_orbit_per_eV_per_atom": 1.05, "dimensions_of_bonding": 3, "is_polar": true, "nearest_neighbours_Å": {"V–W": 2.62, "Ti–V": 2.63, "V–V": 2.63}, "neighbours": {"Ti1 and Ti2": "9 V at 2.63 to 3.03 Å, 1 Ti at 3.02 Å and 4 W at 3.04 to 3.09 Å", "V1, V2 and V7": "5 W at 2.63 to 2.68 Å, 7 V (1 at 2.63 to 2.67 and 6 at 2.99 to 3.15 Å) and 2 Ti at 2.68 to 2.72 Å", "V3": "5 W (2 at 2.62, 1 at 2.64 and 2 at 2.67 Å), 7 V at 2.69 to 3.14 Å and 2 Ti at 2.70 and 2.71 Å", "V4": "8 V at 2.63 to 2.69 Å, 2 Ti at 3.02 and 3.03 Å and 4 W (1 at 3.06, 2 at 3.08 and 1 at 3.10 Å)", "V5 and V6": "4 W at 2.64 to 2.68 Å, 3 Ti at 2.63 to 2.67 Å and 7 V (1 at 2.63 to 2.65 and 6 at 3.05 to 3.15 Å)", "V8": "4 W (1 at 2.63, 1 at 2.64 and 2 at 2.65 Å), 8 V (2 at 2.64 to 2.65 and 6 at 2.99 to 3.14 Å) and 2 Ti at 2.69 Å", "W1, W2, W3 and W4": "9 V (8 at 2.62 to 2.68 and 1 at 3.06 to 3.10 Å), 2 Ti at 3.04 to 3.09 Å and 3 W at 3.08 to 3.11 Å"}, "lowest_mixture_of_other_formulas": [{"formula": "VW", "space_group": "Imma", "share_of_atoms": 0.571, "formation_energy_eV_per_atom": -0.083, "structure_is_from": "OQMD"}, {"formula": "TiV2", "space_group": "I4/mmm", "share_of_atoms": 0.429, "formation_energy_eV_per_atom": -0.016, "structure_is_from": "Alexandria"}], "energy_above_that_mixture_meV_per_atom": 35}, "run_times": {"relaxation_and_ground_state": ["The learned potential PET-OMat, first guess at the structure, which DFT may not use (14 atoms): 11 s on 4 vCPUs (Intel Xeon).", "r²SCAN single point, with its SCF unconverged (14 atoms, 48 k-points, spin-polarised): 11 min on 4 vCPUs (Intel Xeon).", "r²SCAN single point, 2 runs (14 atoms, spin-polarised): 4.3 min (48 k-points) and 5.1 min (175 k-points, light settings) on 16 vCPUs (AMD EPYC).", "r²SCAN relaxation, 6 runs (spin-polarised): from 99 s (28 atoms, 100 k-points, 5 steps) to 4.3 min (14 atoms, 490 k-points, 4 steps) on 16 vCPUs, summing to 18 min.", "r²SCAN single point, 55 runs: from 10 s (14 atoms, 175 k-points, light settings) to 11 min (14 atoms, 175 k-points, spin-polarised, light settings) on 16 vCPUs, summing to 2.2 h.", "r²SCAN single point with band energies, 2 runs (28 atoms, 245 k-points, spin-polarised): 3.8 min (bands at 160 k-points) and 4.1 min (bands at 159 k-points) on 16 vCPUs (AMD EPYC).", "r²SCAN single point with density of states (28 atoms, 60 k-points, 480-point k-mesh for the density of states, spin-polarised): 2.4 min on 16 vCPUs (AMD EPYC).", "r²SCAN+SOC single point with density of states (28 atoms, 60 k-points, 480-point k-mesh for the density of states): 15 min on 16 vCPUs (AMD EPYC).", "Together these used 50 vCPU-hours."]}}